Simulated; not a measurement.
{"formula": "Ba3Ir2Sn4", "space_group": "C2/m", "property": "Mössbauer parameters", "of": {"nucleus": "119Sn"}, "method": {"name": "r²SCAN", "program": "dft", "known_error": "In our tests its isomer shifts missed 27 measured ones by 0.12 mm/s on average, and its splittings were typically a quarter off, and too large for tin(II)."}, "notes": ["The parameters are for atoms at rest. Velocities are for the γ ray of 23.87 keV. The splitting has the sign of eQVzz, for the excited level's tabulated quadrupole moment Q of −132 mb (Stone, IAEA, INDC(NDS)-0833, 2021). A site's number counts its element's sites in the structure's order.", "The isomer shift is against CaSnO₃ or SnO₂, from the density at the nucleus by a straight line that is fitted to the measured shifts of 27 sites. How well it ranks similar crystals hasn't been tested.", "Spin–orbit coupling is left out, which can move the gradients at and beside Ir and Sn. In our tests it moved some heavy elements' by next to nothing, and Bi's in Bi₂Se₃ by over half."], "values": {"sites": {"Sn1": {"isomer_shift_mm_per_s": 1.91, "quadrupole_splitting_mm_per_s": -1.62, "Vzz_1e21_V_per_m2": 19.5, "asymmetry": 0.1, "Vzz_axis": "at 69° to its shortest bond (to Ir)"}, "Sn2": {"isomer_shift_mm_per_s": 2.03, "quadrupole_splitting_mm_per_s": 1.95, "Vzz_1e21_V_per_m2": -22.0, "asymmetry": 0.65, "Vzz_axis": "at 42° to its shortest bond (to Ir)"}}, "mean_isomer_shift_mm_per_s": 1.97}, "structure": {"cell": {"a": 12.879, "b": 4.735, "c": 9.12, "beta": 102.38}, "sites": [["Ba", "2a", 0, 0, 0], ["Ba", "4i", 0.3969, 0, 0.3103], ["Ir", "4i", 0.2834, 0, 0.6255], ["Sn", "4i", 0.1275, 0, 0.3869], ["Sn", "4i", 0.2876, 0, 0.9168]], "relaxed_in": "r²SCAN", "starting_structure": "a calculated one from the Alexandria database"}, "ground_state": {"method": "r²SCAN", "program": "dft", "energy_above_hull_meV_per_atom": 56, "magnetic_order": "none"}, "notes_on_the_results": {"notes": ["By Löwdin's projections, Sn1's valence shell holds 1.42 s and 2.76 p electrons, of which the p orbital along the axis of Vzz holds 0.82 electrons, and the two across it 0.97 each on average; Sn2's valence shell holds 1.40 s and 2.79 p electrons, of which the p orbital along the axis of Vzz holds 1.10 electrons, and the two across it 0.85 each on average. These counts move charge from anions to cations, so they compare only between sites with like neighbours, and to about 0.03 electron. In our tests such counts followed large changes of a gradient, but not always those of about 10%. In a few test crystals an s electron was worth about +3.6 mm/s of shift, and a p electron −0.4."]}, "run_times": {"this_property": ["r²SCAN single point with electric field gradients, 2 runs (9 atoms): 23 s (768 k-points) and 33 s (1,620 k-points) on 16 vCPUs (AMD EPYC).", "r²SCAN single point (9 atoms, 384 k-points): 20 s on 16 vCPUs (AMD EPYC).", "Together these used 20 vCPU-minutes."]}}